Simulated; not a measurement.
{"material": "amorphous SiO₂/largely crystalline HfO₂ with an oxide layer of 75% Ca and 25% In", "family": "dipole layers between amorphous silica and largely crystalline hafnia", "design": {"dopant": "In", "codopant": "Ca", "share": 75}, "added_cations_1e14_per_cm2": {"Ca": 5.44, "In": 1.81}, "method": "Learned potentials made this structure. NEP89 quenched the two films, and PET-MAD relaxed them, and then, with every mass set to 25 u, melted the middle of the stack at 5000 K, held it at 3200 K for 4.5 ps, cooled it to 1400 K in 9 ps and then to 100 K, and relaxed it. r²SCAN at 500 eV (PAW, Γ point, dipole correction) then relaxed it for up to 12 steps, towards 0.12 eV/Å. Atoms tagged 0 stayed where the potentials put them, and those tagged 2 moved as one body. The undoped stacks' and crystalline oxides' values were calculated beforehand in the DFT code, with the same PAW files. A threshold shift is the vacuum step of a blank, which is the same stack with a layer of HfO₂, less this stack's.", "check_against_measurements": "This method missed its check: for six elements, differences between mean shifts were 0.32 V off, where 0.25 was allowed and predicting no change gives 0.44. That supports a large change's direction, and not its size. The other quantities are unchecked. No measured shift was compared for Ca. No measured shift was compared for In.", "limits": "There is no silicon channel, gate metal or fixed charge, and the layer was put at the interface by hand. The potentials have no explicit long-range electrostatics. PET-MAD's energies favour large dipoles more than r²SCAN's do, so it probably exaggerates differences between layers. The slab's free faces can set its gap. The melt's height is fixed by an assumed volume for each oxide, which the added thickness mostly repeats.", "note": "This is one small glass. Its step scatters from glass to glass by 0.6 to 1.2 V, depending on the layer, so only the mean of many is a prediction. A state's shares are as the DFT code divides it among the atoms, and another division would give other shares.", "zero_of_the_shifts": "The blank only adds HfO₂ to HfO₂, which should shift nothing, yet its vacuum step lies 0.26 ± 0.05 V from that of the stack with no layer, for an unknown cause. So the zero of these shifts is unsure by about that much, and those from the blank were mostly more negative than the measured ones.", "threshold_shift_of_all_cells_V": {"mean": -0.703, "standard_error": 0.071, "cells": 127, "mean_from_the_stack_with_no_layer": -0.442}, "r2SCAN": {"vacuum_step_hafnia_less_silica_eV": -1.503, "slab_gap_eV": 3.26, "highest_filled_state_shares": {"Si": 0.04, "O": 0.95, "Hf": 0.0, "Ca": 0.01, "In": 0.0}, "lowest_empty_state_shares": {"Si": 0.02, "O": 0.53, "Hf": 0.08, "Ca": 0.02, "In": 0.36}, "threshold_shift_V": 0.111, "largest_force_left_eV_per_angstrom": 0.338, "dopants": {"Ca": {"effective_coordination_number": 5.4, "oxygen_bond_angstrom": 2.381, "share_of_its_oxygens_on_Si": 0.31, "share_of_its_oxygens_on_Hf": 0.72}, "In": {"effective_coordination_number": 4.66, "oxygen_bond_angstrom": 2.127, "share_of_its_oxygens_on_Si": 0.56, "share_of_its_oxygens_on_Hf": 0.56}}, "Si_O_Si_bridges": 42, "oxygens_on_one_Si": 11, "O_O_bonds": 0}, "structure_from_the_learned_potentials": {"cell_angstrom": [10.5, 10.5, 28.0], "elements": "Si O O O O O O O O O Si Si O Si O O O O O Si O O Si Si Si O O Si O O O O O Si Si Si Si O O O Si O Si O O Si O Si O O O O O O O Si Si O O Si O Si Si O O Si O O O O O Si Hf Hf O Hf Hf O O O Hf O Hf O O O O O O O O O O O Hf Hf O O O O O O O O O O O Hf O O O Hf O Hf Hf O Hf O O Hf O Hf Hf O O Hf O O Hf O O Hf Hf O Hf O O O Hf O Hf O O Hf O Ca In O O O Ca O O O Ca O Ca Ca In Ca O", "tags": "01001000000011111010000110011010001111010101011010101011001001100001111011121212221222222221112211222112122112121211121212221112211121211112122111111111111111111", "positions_angstrom": [[1.001, 0.464, 6.022], [0.557, 9.058, 9.75], [0.733, 9.462, 5.395], [10.414, 1.648, 5.681], [1.589, 9.886, 12.025], [9.079, 9.995, 8.359], [3.467, 5.588, 7.234], [7.79, 6.24, 5.034], [2.524, 7.428, 5.409], [0.857, 7.606, 7.347], [3.625, 1.691, 6.486], [9.263, 5.832, 5.617], [0.464, 1.416, 13.313], [4.044, 4.198, 13.559], [6.647, 1.053, 11.98], [7.051, 3.676, 11.748], [6.859, 6.294, 11.746], [1.061, 4.887, 7.584], [8.04, 2.396, 13.936], [0.24, 6.236, 7.977], [2.949, 3.075, 6.972], [9.174, 3.035, 7.714], [0.988, 7.881, 5.744], [7.748, 5.157, 11.128], [2.462, 3.667, 10.992], [4.939, 6.402, 5.086], [7.831, 2.153, 5.656], [1.784, 0.991, 12.481], [0.062, 6.242, 9.555], [4.55, 7.909, 7.166], [5.148, 1.939, 9.937], [6.599, 3.22, 7.714], [0.977, 0.293, 7.628], [2.572, 4.368, 7.847], [7.022, 3.526, 13.486], [0.043, 10.45, 8.972], [0.221, 5.878, 11.105], [7.224, 9.106, 10.22], [10.41, 6.859, 5.024], [5.295, 8.463, 12.064], [3.802, 6.824, 6.201], [7.795, 2.253, 9.873], [9.294, 2.764, 6.09], [7.834, 4.784, 9.54], [5.089, 1.95, 5.818], [5.668, 8.606, 10.51], [2.793, 3.99, 9.424], [7.906, 3.385, 8.691], [4.23, 5.745, 13.972], [3.947, 0.714, 7.719], [3.038, 3.446, 14.586], [9.305, 6.053, 7.241], [10.37, 1.024, 10.12], [6.349, 5.993, 7.196], [2.194, 2.094, 11.339], [6.492, 2.112, 10.843], [7.565, 9.588, 8.69], [6.233, 4.165, 5.259], [0.674, 7.294, 11.795], [6.339, 5.727, 5.589], [6.504, 0.295, 8.464], [4.987, 0.564, 8.971], [0.477, 8.896, 11.352], [2.498, 0.951, 5.574], [7.126, 8.416, 7.671], [6.422, 2.822, 6.127], [9.533, 4.225, 5.364], [9.272, 5.373, 11.672], [5.528, 7.318, 9.49], [1.2, 4.634, 11.378], [4.65, 9.8, 9.935], [5.906, 7.376, 7.901], [1.916, 4.986, 18.264], [8.993, 3.329, 18.783], [7.155, 8.762, 14.332], [8.941, 7.037, 22.547], [5.538, 10.154, 18.467], [1.937, 8.291, 20.963], [3.504, 9.758, 19.254], [1.94, 0.316, 21.157], [3.69, 9.703, 21.446], [5.44, 8.291, 20.965], [7.436, 5.285, 16.25], [0.193, 5.887, 22.971], [3.69, 3.08, 22.918], [8.94, 5.564, 21.161], [0.19, 8.327, 22.919], [5.438, 3.04, 20.961], [7.186, 3.079, 22.917], [7.189, 8.329, 22.922], [3.691, 0.64, 22.971], [0.214, 7.004, 18.431], [4.64, 1.578, 18.115], [0.473, 8.513, 14.626], [3.69, 4.452, 21.446], [0.19, 9.702, 21.449], [7.383, 4.912, 14.22], [7.678, 6.76, 17.794], [0.191, 3.078, 22.916], [7.189, 0.64, 22.976], [1.94, 3.042, 20.961], [7.385, 9.515, 19.315], [2.936, 6.751, 18.478], [3.691, 5.889, 22.974], [5.271, 8.549, 17.406], [8.939, 8.291, 20.965], [5.442, 0.315, 21.157], [0.233, 7.321, 16.32], [0.24, 4.406, 19.29], [5.439, 5.566, 21.158], [3.787, 4.272, 19.266], [7.19, 9.702, 21.451], [3.768, 8.759, 14.728], [1.942, 7.036, 22.545], [5.509, 3.337, 18.754], [7.219, 4.314, 19.36], [7.083, 8.374, 16.403], [8.939, 0.315, 21.162], [9.277, 0.95, 16.276], [5.441, 1.787, 22.545], [1.794, 8.668, 16.804], [8.94, 1.787, 22.546], [5.44, 7.037, 22.547], [7.188, 5.89, 22.971], [10.227, 1.726, 18.72], [2.143, 9.724, 14.882], [5.088, 1.149, 15.381], [0.191, 0.639, 22.972], [1.941, 1.788, 22.545], [2.078, 0.848, 16.121], [0.072, 9.488, 19.292], [1.99, 8.42, 18.814], [7.189, 4.452, 21.446], [7.539, 1.848, 18.484], [0.191, 4.452, 21.446], [2.287, 3.24, 17.371], [5.957, 3.969, 16.876], [8.944, 6.826, 15.393], [8.938, 0.313, 18.05], [1.943, 5.566, 21.155], [8.965, 7.807, 18.959], [3.686, 8.33, 22.917], [8.939, 3.041, 20.963], [3.572, 2.131, 16.018], [5.433, 3.307, 13.677], [7.138, 1.836, 16.009], [9.076, 8.229, 13.754], [9.533, 9.267, 12.056], [8.884, 3.987, 16.859], [6.943, 10.328, 16.974], [5.184, 10.383, 13.496], [2.978, 0.684, 13.554], [6.075, 6.749, 15.628], [1.462, 5.792, 16.408], [3.843, 7.033, 16.197], [3.669, 4.117, 11.968], [1.983, 1.621, 18.993], [9.102, 1.104, 11.966], [5.834, 6.969, 13.454], [0.133, 2.363, 15.389], [9.096, 8.809, 17.206]]}, "structure_after_r2SCAN": {"cell_angstrom": [10.5, 10.5, 28.0], "elements": "Si O O O O O O O O O Si Si O Si O O O O O Si O O Si Si Si O O Si O O O O O Si Si Si Si O O O Si O Si O O Si O Si O O O O O O O Si Si O O Si O Si Si O O Si O O O O O Si Hf Hf O Hf Hf O O O Hf O Hf O O O O O O O O O O O Hf Hf O O O O O O O O O O O Hf O O O Hf O Hf Hf O Hf O O Hf O Hf Hf O O Hf O O Hf O O Hf Hf O Hf O O O Hf O Hf O O Hf O Ca In O O O Ca O O O Ca O Ca Ca In Ca O", "tags": "01001000000011111010000110011010001111010101011010101011001001100001111011121212221222222221112211222112122112121211121212221112211121211112122111111111111111111", "positions_angstrom": [[1.001, 0.464, 6.022], [0.654, 9.105, 9.737], [0.733, 9.462, 5.395], [10.414, 1.648, 5.681], [1.699, 9.934, 12.061], [9.079, 9.995, 8.359], [3.467, 5.588, 7.234], [7.79, 6.24, 5.034], [2.524, 7.428, 5.409], [0.857, 7.606, 7.347], [3.625, 1.691, 6.486], [9.263, 5.832, 5.617], [0.54, 1.521, 13.229], [4.081, 4.321, 13.369], [6.634, 1.093, 11.943], [6.962, 3.746, 11.667], [7.151, 6.433, 11.643], [1.061, 4.887, 7.584], [8.035, 2.442, 13.796], [0.24, 6.236, 7.977], [2.949, 3.075, 6.972], [9.174, 3.035, 7.714], [0.988, 7.881, 5.744], [7.858, 5.154, 11.075], [2.585, 3.738, 10.95], [4.939, 6.402, 5.086], [7.831, 2.153, 5.656], [1.858, 1.086, 12.433], [0.103, 6.267, 9.558], [4.55, 7.909, 7.166], [5.135, 1.953, 9.902], [6.599, 3.22, 7.714], [0.977, 0.293, 7.628], [2.572, 4.368, 7.847], [6.993, 3.556, 13.391], [0.05, 10.463, 8.963], [0.292, 5.882, 11.097], [7.229, 9.108, 10.214], [10.41, 6.859, 5.024], [5.325, 8.4, 12.022], [3.802, 6.824, 6.201], [7.801, 2.263, 9.873], [9.294, 2.764, 6.09], [7.889, 4.799, 9.492], [5.089, 1.95, 5.818], [5.676, 8.593, 10.482], [2.833, 4.005, 9.384], [7.906, 3.385, 8.691], [4.326, 5.833, 13.826], [3.947, 0.714, 7.719], [2.898, 3.551, 14.158], [9.305, 6.053, 7.241], [10.402, 1.031, 10.123], [6.349, 5.993, 7.196], [2.305, 2.173, 11.3], [6.472, 2.147, 10.806], [7.565, 9.588, 8.69], [6.233, 4.165, 5.259], [0.607, 7.344, 11.795], [6.339, 5.727, 5.589], [6.504, 0.295, 8.464], [4.987, 0.562, 8.963], [0.549, 8.98, 11.335], [2.498, 0.951, 5.574], [7.126, 8.416, 7.671], [6.422, 2.822, 6.127], [9.533, 4.225, 5.364], [9.402, 5.19, 11.616], [5.527, 7.301, 9.482], [1.394, 4.759, 11.405], [4.658, 9.797, 9.931], [5.906, 7.376, 7.901], [2.331, 4.855, 17.982], [9.38, 3.27, 18.506], [7.334, 8.681, 14.162], [9.342, 6.968, 22.266], [5.864, 10.06, 18.309], [2.338, 8.222, 20.682], [3.821, 9.666, 18.982], [2.341, 0.247, 20.877], [4.091, 9.634, 21.166], [5.84, 8.222, 20.684], [7.728, 5.232, 16.058], [0.594, 5.818, 22.69], [4.091, 3.011, 22.637], [9.341, 5.495, 20.88], [0.591, 8.258, 22.639], [5.839, 2.971, 20.68], [7.587, 3.01, 22.636], [7.59, 8.26, 22.641], [4.092, 0.571, 22.69], [0.507, 6.956, 18.194], [5.102, 1.443, 18.113], [0.646, 8.412, 14.433], [4.091, 4.383, 21.166], [0.591, 9.633, 21.168], [7.443, 4.969, 13.996], [7.977, 6.696, 17.571], [0.592, 3.01, 22.635], [7.59, 0.571, 22.695], [2.341, 2.973, 20.681], [7.781, 9.426, 19.055], [3.244, 6.664, 18.2], [4.092, 5.82, 22.693], [5.538, 8.49, 17.183], [9.34, 8.222, 20.684], [5.843, 0.246, 20.876], [0.488, 7.182, 16.099], [0.65, 4.317, 18.999], [5.84, 5.497, 20.877], [4.164, 4.213, 18.992], [7.59, 9.633, 21.17], [3.896, 8.786, 14.514], [2.342, 6.967, 22.264], [5.871, 3.241, 18.511], [7.61, 4.246, 19.088], [7.326, 8.315, 16.216], [9.34, 0.246, 20.881], [9.461, 0.842, 15.882], [5.842, 1.718, 22.264], [2.051, 8.553, 16.547], [9.341, 1.718, 22.266], [5.84, 6.968, 22.266], [7.589, 5.821, 22.69], [10.645, 1.707, 18.183], [2.239, 9.655, 14.728], [5.235, 1.094, 15.235], [0.592, 0.57, 22.691], [2.342, 1.72, 22.264], [2.233, 0.76, 16.003], [0.463, 9.456, 19.009], [2.298, 8.328, 18.563], [7.589, 4.384, 21.165], [7.973, 1.788, 18.222], [0.592, 4.383, 21.165], [2.78, 3.165, 16.99], [6.343, 3.863, 16.638], [9.207, 6.678, 15.146], [9.296, 0.265, 17.689], [2.344, 5.498, 20.874], [9.267, 7.772, 18.701], [4.087, 8.261, 22.636], [9.34, 2.972, 20.682], [3.599, 2.078, 15.369], [5.405, 3.36, 13.69], [7.286, 1.755, 15.838], [9.248, 8.101, 13.553], [9.619, 9.388, 12.013], [9.252, 3.962, 16.585], [7.223, 10.259, 16.776], [5.336, 10.285, 13.396], [3.082, 0.838, 13.526], [6.301, 6.675, 15.498], [1.74, 5.676, 16.175], [4.076, 7.053, 15.978], [3.904, 4.211, 11.751], [2.429, 1.435, 18.549], [9.122, 1.159, 11.978], [6.049, 6.927, 13.351], [0.28, 2.453, 15.347], [9.396, 8.724, 16.922]]}, "run_times": ["melt and quench of 2 cells with the learned potential PET-MAD, 64 runs (161 atoms): 2,178 to 7,550 s each on 4 vCPUs (AMD EPYC, Intel Xeon).", "r²SCAN relaxation, 127 runs (161 atoms): 115 to 838 s each on 16 vCPUs (AMD EPYC, Intel Xeon).", "HSE06 single point, 4 runs (161 atoms): 594 to 730 s each on 16 vCPUs (AMD EPYC)."]}